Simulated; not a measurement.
{"formula": "Ba2CaWN4", "space_group": "Fddd", "property": "Bader charges", "method": {"name": "r²SCAN, with Bader's analysis of the density", "program": "our DFT code", "known_error": "In our tests on over 100 crystals, our DFT code's and VASP's mean charges of an element differed by 0.01 e in the median, and by about 0.3 e at most, in perchlorates, where our DFT code's match a calculation with all the electrons."}, "notes": ["A Bader charge is not an oxidation state: in a salt it's usually smaller, and in an alloy it also counts how the atoms share the space.", "Our own script averages the atoms' charges, and gives any maximum of the density on a bond between two like atoms of a non-metal or metalloid to those atoms.", "The values leave out spin–orbit coupling.", "The remaining notes are on the crystal's structure and ground state.", "A real form can lie above another if it is made at high pressure or temperature. DFT can also misrank two forms, as r²SCAN puts rutile above anatase, and hcp Co above bcc.", "The gap in r²SCAN is typically 20 to 30% too narrow, by our tests."], "values": {"mean_charges_e": {"Ba": 1.43, "Ca": 1.47, "W": 2.26, "N": -1.65}, "mean_basin_volumes_Å3": {"Ba": 25.3, "Ca": 12.3, "W": 12.2, "N": 17.7}}, "structure": {"origin_choice": 2, "cell": {"a": 10.842, "b": 11.998, "c": 17.967}, "sites": [["Ba", "16e", 0.3049, 0.125, 0.125], ["Ba", "16g", 0.125, 0.125, 0.5133], ["Ca", "16g", 0.125, 0.125, 0.2859], ["W", "16f", 0.125, 0.3825, 0.125], ["N", "32h", 0.0147, 0.0261, 0.3828], ["N", "32h", 0.1163, 0.2919, 0.2093]], "relaxed_in": "r²SCAN", "starting_structure": "a measured one from the Crystallography Open Database"}, "ground_state": {"method": "r²SCAN", "program": "our DFT code", "energy_above_hull_meV_per_atom": 12, "magnetic_order": "none"}, "notes_on_the_results": {"notes": ["The remaining notes are on the crystal's structure and ground state.", "The crystal lies 12 meV per atom above another structure of this formula, one built by analogy with a form of Ba₂CaMoN₄, in space group Pbca."]}, "run_times": {"this_property": ["Our DFT code, r²SCAN single point with Bader charges (32 atoms, 75 k-points): 17 s on 16 vCPUs (AMD EPYC)."]}}